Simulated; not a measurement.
{"formula": "PrAlO3", "space_group": "R-3c", "property": "relaxed structure and ground state", "method": {"name": "SCAN", "program": "VASP 6.6.1", "in_general": "The crystal is relaxed with density functional theory in VASP, a plane-wave PAW code, using SCAN, a meta-GGA functional, with spin. DFT starts from a learned potential's guess (PET-MAD or PET-OMat) where that lies near the starting structure, and from the starting structure too where the guess goes far. A few collinear magnetic orders are tried wherever a moment survives, and the relaxation keeps the starting symmetry unless such an order lowers it. All this is at 0 K, for perfectly ordered crystals, without zero-point energy, spin–orbit coupling, a Hubbard U or long-range dispersion forces. VASP gives the energies, forces and stresses, and our own optimiser moves the atoms and the cell, with the stress corrected for the finite cutoff.", "caveats": ["Holding 4f in the core can leave false steps in formation energy against La and Lu, which keep it in the valence. We haven't measured them in SCAN. A frozen 4f shell overstates the lanthanides' contraction. In our r²SCAN tests against measured cells, insulators' volumes were typically 2% too large with Pr or Nd and 1 to 2% too small with Dy to Tm, against 0.5% too large with Y, La or Lu.", "Our PAW files hold the 4f electrons of Pr in the core, as those of a trivalent ion, so its 4f moments and levels are left out unless a method treats that shell by name."]}, "notes": ["Pr is calculated as trivalent, with its 4f electrons held in the core, so their moment and levels are left out.", "Holding 4f in the core can leave false steps in formation energy against La and Lu, which keep it in the valence. We haven't measured them in SCAN. A frozen 4f shell overstates the lanthanides' contraction. In our r²SCAN tests against measured cells, insulators' volumes were typically 2% too large with Pr or Nd and 1 to 2% too small with Dy to Tm, against 0.5% too large with Y, La or Lu."], "structure": {"cell": {"a": 5.34, "c": 12.959}, "sites": [["Pr", "6a", 0, 0, 0.25], ["Al", "6b", 0, 0, 0], ["O", "18e", 0.4558, 0, 0.25]], "relaxed_in": "SCAN", "starting_structure": "a calculated one from the Materials Project", "before_relaxation": {"space_group": "R-3c", "cell": {"a": 5.348, "c": 12.972}, "sites": [["Pr", "6a", 0, 0, 0.25], ["Al", "6b", 0, 0, 0], ["O", "18e", 0.4575, 0, 0.25]]}}, "values": {"volume_Å3_per_atom": 10.67, "density_g_per_cm3": 6.72, "formation_energy_eV_per_atom": -3.614, "band_gap_eV": 4.6, "least_direct_gap_eV": 4.64, "magnetic_order_without_4f_moments": "none"}, "notes_on_the_results": {"notes": ["Relaxed PrAlO₃: space group R-3c, 10 atoms in the primitive cell, 10.67 Å³ per atom, 6.72 g/cm³", "Neighbours: Pr has 12 O (3 at 2.43, 6 at 2.66 and 3 at 2.91 Å) [PrO₁₂ cuboctahedron]. Al has 6 O at 1.90 Å [AlO₆ octahedron]. O has 2 Al at 1.90 Å (166° apart) and 4 Pr (1 at 2.43, 2 at 2.66 and 1 at 2.91 Å). The shortest Pr–Al distance is 3.24 Å, Pr–Pr 3.76 Å and Al–Al 3.76 Å.", "Formation energy: −3.614 eV per atom, from double hcp Pr (space group P6_3/mmc), fcc Al (space group Fm-3m) and O₂ molecules.", "Magnetism: no moments survive from a start with parallel spins. Pr's 4f moment is left out, since its 4f electrons are held in the core.", "Band gap (SCAN): 4.60 eV, indirect, from the zone-boundary point k = (0, 0.5, 1) to Γ. The least direct gap is 4.64 eV, at Γ. Here k is in the reciprocal axes of the conventional cell."]}, "run_times": {"this_calculation": ["VASP, SCAN single point, 2 runs (10 atoms): 96 s (50 k-points, spin-polarised, light settings) and 2.0 min (6×6×6 k-mesh) on 4 vCPUs (AMD EPYC).", "The learned potential PET-OMat, finite-difference Hessian to precondition DFT's relaxation (10 atoms): 13 s on 4 vCPUs (AMD EPYC).", "VASP, SCAN relaxation (10 atoms, 50 k-points, 6 steps): 6.0 min on 4 vCPUs (AMD EPYC).", "VASP, SCAN single point with band energies (10 atoms, 108 k-points, bands at 81 k-points): 3.5 min on 4 vCPUs (Intel Xeon).", "Together these used 54 vCPU-minutes."]}}